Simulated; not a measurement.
{"formula": "Ag2NiInF7", "space_group": "Imma", "property": "band gap and magnetic moments under pressure", "method": {"name": "r²SCAN+U (U = 2.4 eV on Ni), from cells of slightly less and more volume with the shape and atoms relaxed, at 0 K", "program": "dft", "known_error": "In our tests of r²SCAN on nine mostly stiff crystals without moments, the gap's dE/d ln V was on average 1.0 eV from the measured one and its dE/dP 7 meV per GPa, though a soft crystal's error per GPa can be many times that, and those tests say nothing of a magnet's slopes."}, "notes": ["The remaining notes are on the crystal's structure and ground state.", "In our tests on five chlorides and bromides, the gap in r²SCAN with a U was up to 1.5 eV too narrow. We have tested no fluoride, whose gap may be several eV too narrow.", "r²SCAN+U can choose the wrong magnetic order, or give one to a crystal that really has none."], "values": {"gap_slope_with_pressure_meV_per_GPa": -32.8, "gap_slope_with_log_volume_eV": 2.46, "least_direct_gap_slope_with_log_volume_eV": 2.51, "log_moment_slope_with_log_volume": -0.01, "hydrostatic_bulk_modulus_GPa": 74.9}, "structure": {"cell": {"a": 7.505, "b": 10.6, "c": 7.796}, "sites": [["Ag", "4a", 0, 0, 0], ["Ag", "4c", 0.25, 0.25, 0.25], ["Ni", "4d", 0.25, 0.25, 0.75], ["In", "4b", 0, 0, 0.5], ["F", "4e", 0, 0.25, 0.8262], ["F", "8h", 0, 0.1007, 0.2687], ["F", "16j", 0.2072, 0.1189, 0.5683]], "relaxed_in": "r²SCAN+U (U = 2.4 eV on Ni)", "starting_structure": "a calculated one from the Materials Project"}, "ground_state": {"method": "r²SCAN+U", "program": "dft", "energy_above_hull_meV_per_atom": 12, "band_gap_eV": 1.76, "magnetic_order": "antiferromagnetic"}, "notes_on_the_results": {"notes": ["With 2% less and more volume (steps of 0.02 in ln V), and the shape and atoms relaxed, in the same magnetic order, the pressure changes by +1.57 and −1.43 GPa, which is a bulk modulus of 74.9 GPa. Each 1% of volume changes a by 0.17%, b by 0.29% and c by 0.54%.", "The r²SCAN+U gap changes by −47 meV when squeezed and by +51 meV when stretched, so dE/d ln V is 2.46 eV and dE/dP is −32.8 meV per GPa.", "The least direct gap changes by −48 meV when squeezed and by +52 meV when stretched, so its dE/d ln V is 2.51 eV and its dE/dP is −33.5 meV per GPa.", "The integral of the spin density's size, which is 0.18 μB per atom, changes by +0.02% when squeezed and by −0.02% when stretched, so d ln m/d ln V is −0.01."]}, "run_times": {"this_property": ["r²SCAN+U relaxation in a fixed cell, 6 runs (22 atoms, 5×5×5 k-mesh, spin-polarised): from 18 s (1 step) to 72 s (3 steps) on 16 vCPUs, summing to 3.7 min.", "r²SCAN+U single point with band energies, 3 runs (22 atoms, 5×5×5 k-mesh, bands at 27 k-points, spin-polarised): 15 to 31 s each on 16 vCPUs, summing to 77 s.", "Together these used 80 vCPU-minutes."]}}